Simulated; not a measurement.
{"formula": "TiNi3", "space_group": "P6_3/mmc", "property": "the elastic constants, and the bulk, shear and Young's moduli", "method": {"name": "small strains, starting from the crystal as relaxed in PBEsol", "program": "our DFT code", "run_in": "PBEsol", "as_run": ["Our DFT code strained the relaxed crystal, in PBEsol."], "in_general": "The cell is strained slightly along each independent direction, its atoms are relaxed, and the elastic constants are read from the stresses, in the ground state's own method and magnetic order. The moduli are Hill's means for a dense polycrystal at 0 K. They say how a perfect crystal gives at first, and nothing of when it yields or breaks. Our DFT code, VASP or ABINIT gives the forces and stresses, and our own scripts fit the constants to them. Outside our DFT code they also relax the atoms, and they correct VASP's stress for its cutoff."}, "notes": ["Our DFT code strained the relaxed crystal, in PBEsol."], "structure": {"cell": {"a": 5.033, "c": 8.211}, "sites": [["Ti", "2a", 0, 0, 0], ["Ti", "2c", "1/3", "2/3", 0.25], ["Ni", "6g", 0.5, 0, 0], ["Ni", "6h", 0.828, 0.656, 0.25]], "relaxed_in": "PBEsol", "starting_structure": "a measured one from the Crystallography Open Database"}, "values": {"bulk_modulus_in_GPa": 217, "shear_modulus_in_GPa": 110, "Young's_modulus_in_GPa": 283}, "notes_on_the_results": {"notes": ["Elastic constants in GPa (atoms relaxed under strains of about 2%, x along a and y in the plane of a and b): C₁₁ = 377, C₁₂ = 149, C₁₃ = 125, C₃₃ = 406, C₄₄ = 94.6.", "A polycrystal, by Hill's mean: bulk modulus 217 GPa, shear modulus 110 GPa, Young's modulus 283 GPa, Poisson's ratio 0.28."]}, "run_times": {"this_calculation": ["Our DFT code, PBEsol relaxation in a fixed cell for the elastic constants, 4 runs (16 atoms, 1,764 k-points): from 31 s (3 steps) to 5.6 min (4 steps) on 16 vCPUs, summing to 9.3 min."]}}